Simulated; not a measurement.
{"formula": "Mg3Al14O24", "space_group": "Cm", "property": "point defect", "of": {"defect": "interstitial O"}, "method": {"name": "r²SCAN supercell at one k-point, searched from several starting structures in PBEsol, corrected for its size, and set against HSE06's band edges", "program": "VASP 6.6.1, with our DFT code for the band edges and the permittivity, and pydefect 0.10.1 for the correction", "known_error": "This sort of defect wasn't checked systematically, but donors' levels deeper than 0.1 eV were 0.4 eV from measured ones on average, and anion vacancies' 0.6 eV; formation energies were 0.5 eV off for Schottky and Frenkel pairs, nearly all in halides, and a like calculation of neutral oxygen vacancies was 0.8 eV off."}, "notes": ["Charges from +2 to −2 were calculated, in a supercell of 82 atoms whose images lie 9.7 Å apart. There, at one mean-value k-point, away from Γ, VASP relaxed 15 defect structures with PBEsol, and then, with r²SCAN, the best at each charge that the defect held. A relaxation stops, often at its first step in the second functional, once it is predicted to gain under 4 meV more in the first or 8 meV in the second, and that gain is counted. One that runs out of steps may have up to 50 meV left. The size correction (after Kumagai and Oba) uses a static permittivity of 8.1 to 8.6 by axis.", "Each charge's spin was chosen at a k-point that splits degenerate levels, and in PBEsol unless another came close there, so a higher one may be the true one. Only its likeliest places were calculated, so a lower one may have been missed. Only the nearest neighbours are listed, so longer bonds may be left out.", "The remaining notes are on the crystal's structure and ground state.", "The gap in r²SCAN is typically 20 to 30% too narrow, by our tests."], "caution": "Some of these results are doubtful; see the notes after them.", "structure": {"cell": {"a": 18.573, "b": 5.679, "c": 8.019, "beta": 114.62}, "sites": [["Mg", "2a", 0, 0, 0], ["Mg", "2a", 0.1724, 0, 0.4174], ["Mg", "2a", 0.5067, 0, 0.755], ["Al", "2a", 0.0913, 0, 0.7106], ["Al", "2a", 0.3333, 0, 0.3383], ["Al", "2a", 0.4166, 0, 0.0467], ["Al", "2a", 0.588, 0, 0.2076], ["Al", "2a", 0.668, 0, 0.672], ["Al", "2a", 0.752, 0, 0.3736], ["Al", "2a", 0.8396, 0, 0.0851], ["Al", "2a", 0.9195, 0, 0.5448], ["Al", "4b", 0.004, 0.2481, 0.3804], ["Al", "4b", 0.1732, 0.2453, 0.0374], ["Al", "4b", 0.3337, 0.242, 0.7231], ["O", "2a", 0.0773, 0, 0.462], ["O", "2a", 0.0963, 0, 0.953], ["O", "2a", 0.2467, 0, 0.1356], ["O", "2a", 0.2669, 0, 0.6333], ["O", "2a", 0.4134, 0, 0.8079], ["O", "2a", 0.4235, 0, 0.2989], ["O", "2a", 0.5816, 0, 0.4526], ["O", "2a", 0.5979, 0, 0.9872], ["O", "2a", 0.7517, 0, 0.1263], ["O", "2a", 0.7557, 0, 0.6238], ["O", "2a", 0.9064, 0, 0.7604], ["O", "2a", 0.9242, 0, 0.3048], ["O", "4b", 0.0005, 0.2216, 0.608], ["O", "4b", 0.0052, 0.2798, 0.151], ["O", "4b", 0.1614, 0.2519, 0.7937], ["O", "4b", 0.1711, 0.2807, 0.279], ["O", "4b", 0.3358, 0.2706, 0.4615], ["O", "4b", 0.3471, 0.2528, 0.9654]], "relaxed_in": "r²SCAN", "starting_structure": "a calculated one from the Materials Project"}, "values": {"stable_charges": null, "transition_levels": null, "formation_energy_with_fermi_level_at_valence_band_top_eV": null, "formation_energy_with_fermi_level_in_mid_gap_eV": null}, "ground_state": {"method": "r²SCAN", "program": "our DFT code", "energy_above_hull_meV_per_atom": 21, "magnetic_order": "none"}, "notes_on_the_results": {"notes": ["The band edges are HSE06's, by our DFT code, 6.4 eV apart. Aligned by the mean electrostatic potential, HSE06's valence-band top lies 0.92 eV below r²SCAN's, and its conduction-band bottom 0.12 eV above r²SCAN's, whose gap is 5.40 eV with the supercell's settings. Unless it is said below, a deep level stays put while those edges move, so its depth changes by that edge's shift.", "The defect's levels aren't settled, since at a charge of +2 a run didn't finish or didn't settle.", "The study goes on without counting those runs of the defect, so none of the numbers below is settled. As the Fermi level rises through the gap, the defect's charge goes from +1 to 0, then −2. (+1/0) lies 1.54 eV above the valence-band top and 4.90 eV below the conduction-band bottom. (0/−2) lies 3.64 eV above the valence-band top and 2.79 eV below the conduction-band bottom. It takes more than one electron at once (negative U), and there the charge −1 lies 0.12 eV higher.", "At a charge of −2, it has 3 Al at 1.79 to 1.93 Å, 1 Mg at 1.99 Å and 1 O at 2.15 Å, and one O atom has moved 1.0 Å away from it. At a charge of 0, it has 1 O at 1.47 Å and 1 Al at 1.78 Å, and one O atom has moved 0.8 Å away from it. At a charge of +1, with one unpaired electron and 74% of the atoms' spin on two O, it has 1 O at 1.34 Å, and one O atom has moved 0.8 Å away from it.", "Formation energy, not settled: 3.33 eV with the Fermi level in mid-gap (1.80 eV at the valence-band top and −2.25 eV at the conduction-band bottom), under the conditions of growth that favour the defect most, with a chemical potential, counted from the element at 0 K, of −1.10 eV for O, in equilibrium with O₂ gas at 1000 K and 1 bar. Under the conditions that favour it least, it costs 4.41 eV more. Where the energy is below zero, the defect would form until it had moved the Fermi level. These energies put the crystal 21 meV per atom above its competing phases of other formulas, which is within the functional's error, so it is taken as level with them, which narrows the chemical potentials' range or fixes them.", "At a charge of −2 the defect can capture a hole from the valence-band top, which frees 3.52 eV. Its luminescence isn't settled, since its levels aren't, so these numbers are only for information. The atoms then move, by 2.6 amu^½ Å in mass-weighted distance, and give 1.71 eV to phonons, so the emission peaks at 1.81 eV. Of that relaxation, 0.45 eV is the correction for the cell's size, mostly for the ions' polarisation beyond it. The motion and its forces are only those within the cell. By the forces that set off that motion, the phonons' mean energy is 63 meV, and so the Huang–Rhys factor is 27. That makes the band 0.77 eV wide at half its height in the cold, and 0.84 eV at 300 K. The two states' parabolas cross 0.48 eV up, which is the classical barrier to capture without light. Any error in HSE06's gap passes into these energies. This capture is at the level (−1/−2), 3.52 eV above the valence-band top and 2.91 eV below the conduction-band bottom. That isn't among the levels above, since the state at a charge of −1 misses being stable by 0.12 eV where it comes nearest. In that state, with one unpaired electron and 82% of the atoms' spin on two O, it has 2 Al at 1.81 Å, 2 O at 1.94 to 2.13 Å and 1 Mg at 2.15 Å, and one O atom has moved 0.9 Å away from it.", "At a charge of +2 at least one starting structure didn't settle, or rearranged the whole cell, and is left out."]}, "run_times": {"this_property": ["Our DFT code, r²SCAN single point (41 atoms, 24 k-points): 41 s on 4 vCPUs (Intel Xeon).", "Our DFT code, HSE06 single point (41 atoms, 16 k-points): 83 s on 16 vCPUs (AMD EPYC).", "Our DFT code, r²SCAN single point with band energies (41 atoms, 48 k-points, bands at 4 k-points): 14 s on 16 vCPUs (AMD EPYC).", "Our DFT code, r²SCAN DFPT Γ-point phonons, permittivity and Born charges with their ground state (41 atoms, 24 k-points, further k-points of its own for the field's response): 1.9 min on 16 vCPUs (AMD EPYC).", "pydefect, finite-size charge corrections, 15 runs: 2 to 3 s each on 4 vCPUs (AMD EPYC), summing to 31 s.", "Its runs, timed or not, include those on the perfect crystal, and any on an element, but not those behind its hull of competing phases."]}}